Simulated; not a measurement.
{"material": "amorphous SiO₂/largely crystalline HfO₂ with an oxide layer of 75% Pm and 25% Lu", "family": "dipole layers between amorphous silica and largely crystalline hafnia", "design": {"dopant": "Pm", "codopant": "Lu", "share": 25}, "added_cations_1e14_per_cm2": {"Lu": 1.81, "Pm": 5.44}, "method": "Learned potentials made this structure. NEP89 quenched the two films, and PET-MAD relaxed them, and then, with every mass set to 25 u, melted the middle of the stack at 5000 K, held it at 3200 K for 4.5 ps, cooled it to 1400 K in 9 ps and then to 100 K, and relaxed it. r²SCAN in our DFT code at 500 eV (PAW, Γ point, dipole correction) then relaxed it for up to 12 steps, towards 0.12 eV/Å. Atoms tagged 0 stayed where the potentials put them, and those tagged 2 moved as one body. The undoped stacks' and crystalline oxides' values were calculated beforehand in our DFT code, with the same PAW files. A threshold shift is the vacuum step of a blank, which is the same stack with a layer of HfO₂, less this stack's. The learned potential is poor for open 4f shells, so it melted La in place of Pm, and only the DFT relaxation tells the two apart. There Pm is trivalent, with its 4f electrons held in the core, so their levels are left out of the gap.", "check_against_measurements": "This method missed its check: for six elements, differences between mean shifts were 0.32 V off, where 0.25 was allowed and predicting no change gives 0.44. That supports a large change's direction, and not its size. The other quantities are unchecked. No measured shift was compared for Lu. No measured shift was compared for Pm.", "limits": "There is no silicon channel, gate metal or fixed charge, and the layer was put at the interface by hand. The potentials have no explicit long-range electrostatics. PET-MAD's energies favour large dipoles more than r²SCAN's do, so it probably exaggerates differences between layers. The slab's free faces can set its gap. The melt's height is fixed by an assumed volume for each oxide, which the added thickness mostly repeats.", "note": "This is one small glass. Its step scatters from glass to glass by 0.6 to 1.2 V, depending on the layer, so only the mean of many is a prediction. A state's shares are as our DFT code divides it among the atoms, and another division would give other shares.", "caution": "Some of these results are doubtful; see the notes after them.", "zero_of_the_shifts": "The blank only adds HfO₂ to HfO₂, which should shift nothing, yet its vacuum step lies 0.26 ± 0.05 V from that of the stack with no layer, for an unknown cause. So the zero of these shifts is unsure by about that much, and those from the blank were mostly more negative than the measured ones.", "threshold_shift_of_all_cells_V": {"mean": -0.465, "standard_error": 0.071, "cells": 128, "mean_from_the_stack_with_no_layer": -0.201}, "r2SCAN": {"vacuum_step_hafnia_less_silica_eV": -0.45, "slab_gap_eV": 4.254, "highest_filled_state_shares": {"O": 0.95, "Si": 0.0, "Hf": 0.04, "Lu": 0.01, "Pm": 0.0}, "lowest_empty_state_shares": {"O": 0.45, "Si": 0.02, "Hf": 0.49, "Lu": 0.01, "Pm": 0.04}, "threshold_shift_V": -1.379, "largest_force_left_eV_per_angstrom": 2.061, "dopants": {"Lu": {"effective_coordination_number": 5.26, "oxygen_bond_angstrom": 2.23, "share_of_its_oxygens_on_Si": 0.36, "share_of_its_oxygens_on_Hf": 0.64}, "Pm": {"effective_coordination_number": 5.0, "oxygen_bond_angstrom": 2.323, "share_of_its_oxygens_on_Si": 0.69, "share_of_its_oxygens_on_Hf": 0.42}}, "Si_O_Si_bridges": 38, "oxygens_on_one_Si": 20, "O_O_bonds": 0}, "structure_from_the_learned_potentials": {"cell_angstrom": [10.5, 10.5, 29.0], "elements": "O O Si O O Si O O O O Si Si O Si O O Si Si Si O Si O O O Si Si O O O O Si Si O O O O Si O O O O O Si O Si Si O Si O O O O Si O O O O O O O O Si O Si Si Si O O Si O O O O O Hf O O O O O O Hf Hf Hf Hf O Hf Hf O O O O O O O Hf O Hf O O O O O O Hf O Hf Hf O O Hf O Hf O O O O O Hf Hf Hf O O Hf O O O Hf O O O Hf Hf O O Hf O O O O Hf Hf O O O O Lu Pm O O O O O O O O Pm Pm O Pm Lu Pm O Pm", "tags": "10011100110111100111001010010100011010000001010000110001011001111111010121122121211112211111222221211221122211222122111111112222111221221211222211111111111111111111", "positions_angstrom": [[7.402, 5.544, 14.052], [4.109, 6.675, 7.258], [1.584, 4.051, 7.782], [8.446, 7.597, 12.543], [4.029, 10.17, 13.022], [2.433, 4.027, 10.617], [2.352, 7.379, 5.505], [8.678, 5.124, 7.399], [3.707, 1.012, 10.745], [8.809, 3.544, 9.499], [1.629, 8.667, 6.226], [1.024, 5.544, 15.041], [3.609, 7.362, 12.937], [1.893, 9.0, 9.338], [9.305, 10.476, 11.692], [1.655, 8.47, 7.852], [7.398, 9.168, 8.314], [9.868, 1.165, 15.763], [7.814, 0.016, 11.086], [4.013, 3.89, 10.074], [3.836, 0.393, 6.083], [2.869, 3.189, 7.314], [1.531, 0.006, 12.228], [0.127, 3.354, 7.617], [3.855, 5.848, 12.471], [7.943, 5.652, 6.034], [7.91, 9.407, 5.214], [1.11, 8.158, 10.403], [6.96, 10.434, 7.394], [3.581, 9.192, 9.635], [5.672, 6.67, 7.678], [6.789, 10.482, 5.774], [5.194, 10.15, 5.533], [1.748, 0.162, 9.167], [9.732, 10.204, 16.541], [5.534, 3.272, 6.44], [7.536, 7.182, 13.776], [0.074, 8.82, 5.738], [6.182, 8.06, 8.374], [6.534, 6.389, 6.347], [7.602, 4.289, 5.162], [2.514, 9.981, 5.831], [3.943, 3.288, 6.084], [6.661, 10.216, 12.148], [9.007, 8.393, 5.94], [1.979, 2.552, 14.704], [3.984, 0.674, 7.689], [2.973, 6.073, 6.252], [8.116, 2.613, 7.065], [3.692, 1.853, 5.329], [8.457, 3.089, 12.123], [1.68, 4.565, 9.305], [9.042, 3.619, 7.913], [3.614, 4.779, 5.43], [7.008, 1.477, 5.129], [4.458, 4.866, 13.658], [8.846, 6.849, 5.388], [2.557, 5.176, 11.776], [2.776, 1.995, 13.355], [8.65, 8.45, 7.539], [5.913, 5.393, 8.646], [3.379, 0.338, 9.253], [7.48, 1.455, 10.339], [7.833, 2.99, 10.645], [2.998, 0.68, 12.298], [5.325, 4.835, 10.088], [6.071, 7.968, 13.772], [6.482, 3.907, 10.775], [7.038, 2.917, 5.899], [7.72, 9.462, 9.839], [1.665, 5.462, 7.003], [8.714, 1.155, 14.618], [0.463, 6.055, 23.864], [8.13, 7.702, 15.236], [2.713, 4.28, 19.716], [8.103, 7.796, 21.856], [5.382, 0.801, 22.051], [5.813, 3.348, 15.658], [8.147, 2.544, 23.81], [3.987, 9.516, 20.193], [0.457, 2.555, 23.87], [5.248, 9.56, 18.446], [2.629, 7.834, 19.719], [0.14, 6.063, 18.48], [5.303, 6.149, 18.516], [0.456, 9.557, 23.871], [6.855, 4.295, 23.437], [7.889, 7.797, 19.724], [9.662, 2.352, 16.808], [6.757, 0.633, 17.974], [3.977, 7.837, 18.179], [6.74, 6.101, 20.044], [8.103, 4.293, 21.852], [8.147, 9.541, 23.816], [5.382, 4.3, 22.047], [1.605, 7.806, 23.442], [0.132, 0.803, 22.054], [2.573, 0.804, 19.723], [2.853, 7.812, 21.855], [4.036, 2.632, 20.126], [10.438, 5.667, 16.272], [8.103, 0.792, 21.858], [5.382, 7.804, 22.049], [9.244, 2.414, 20.068], [4.156, 4.493, 15.883], [0.13, 7.805, 22.055], [4.267, 2.551, 22.337], [6.853, 7.796, 23.44], [5.25, 9.474, 16.336], [6.562, 7.788, 18.155], [1.603, 0.805, 23.445], [8.152, 6.04, 23.811], [9.518, 2.55, 22.339], [9.23, 9.701, 19.893], [5.706, 2.549, 23.864], [2.898, 9.557, 23.815], [1.471, 9.514, 19.899], [1.538, 6.086, 19.955], [7.818, 4.346, 19.768], [0.068, 9.424, 18.338], [0.085, 2.731, 18.558], [0.93, 0.839, 18.303], [3.996, 0.729, 18.274], [7.719, 0.781, 19.789], [2.854, 4.303, 21.851], [2.904, 6.056, 23.806], [2.901, 2.558, 23.813], [9.52, 6.049, 22.338], [1.546, 2.583, 20.035], [4.013, 4.399, 18.006], [4.04, 6.029, 20.153], [9.516, 9.552, 22.342], [6.852, 0.796, 23.442], [6.671, 9.55, 20.021], [5.71, 6.049, 23.861], [4.27, 6.052, 22.333], [9.228, 7.66, 18.162], [0.132, 4.3, 22.053], [1.287, 4.308, 18.212], [2.997, 2.814, 15.886], [1.608, 4.303, 23.44], [4.266, 9.553, 22.34], [5.705, 9.548, 23.868], [2.853, 0.81, 21.858], [1.27, 7.812, 18.034], [2.558, 5.806, 15.613], [5.318, 2.511, 18.296], [3.98, 7.886, 15.365], [1.106, 3.937, 14.419], [9.303, 6.11, 20.215], [5.261, 6.168, 16.344], [0.81, 1.394, 14.938], [5.016, 6.011, 11.221], [9.208, 4.478, 18.316], [6.591, 4.517, 18.115], [6.736, 2.552, 19.883], [7.324, 9.858, 15.533], [0.173, 8.326, 12.408], [1.593, 2.781, 11.123], [10.497, 1.82, 12.409], [5.131, 8.777, 11.995], [8.006, 5.64, 16.4], [0.698, 6.63, 13.914], [6.498, 3.502, 13.541]]}, "structure_after_r2SCAN": {"cell_angstrom": [10.5, 10.5, 29.0], "elements": "O O Si O O Si O O O O Si Si O Si O O Si Si Si O Si O O O Si Si O O O O Si Si O O O O Si O O O O O Si O Si Si O Si O O O O Si O O O O O O O O Si O Si Si Si O O Si O O O O O Hf O O O O O O Hf Hf Hf Hf O Hf Hf O O O O O O O Hf O Hf O O O O O O Hf O Hf Hf O O Hf O Hf O O O O O Hf Hf Hf O O Hf O O O Hf O O O Hf Hf O O Hf O O O O Hf Hf O O O O Lu Pm O O O O O O O O Pm Pm O Pm Lu Pm O Pm", "tags": "10011100110111100111001010010100011010000001010000110001011001111111010121122121211112211111222221211221122211222122111111112222111221221211222211111111111111111111", "positions_angstrom": [[8.057, 5.884, 13.875], [4.109, 6.675, 7.258], [1.584, 4.051, 7.782], [8.697, 7.657, 11.868], [4.279, 10.185, 12.847], [2.561, 4.123, 10.587], [2.352, 7.379, 5.505], [8.678, 5.124, 7.399], [3.859, 1.061, 10.647], [8.838, 3.565, 9.484], [1.629, 8.667, 6.226], [1.488, 5.829, 14.537], [3.947, 7.541, 12.725], [2.008, 8.98, 9.316], [9.524, 10.625, 11.37], [1.655, 8.47, 7.852], [7.398, 9.168, 8.314], [10.209, 1.396, 15.486], [7.95, 0.129, 11.036], [4.125, 3.912, 10.039], [3.836, 0.393, 6.083], [2.869, 3.189, 7.314], [1.726, 0.103, 12.221], [0.127, 3.354, 7.617], [4.114, 6.008, 12.297], [7.943, 5.652, 6.034], [7.91, 9.407, 5.214], [1.304, 8.098, 10.386], [6.96, 10.434, 7.394], [3.694, 9.201, 9.587], [5.672, 6.67, 7.678], [6.789, 10.482, 5.774], [5.194, 10.15, 5.533], [1.823, 0.138, 9.19], [10.27, 10.368, 16.027], [5.534, 3.272, 6.44], [7.973, 7.405, 13.243], [0.074, 8.82, 5.738], [6.182, 8.06, 8.374], [6.534, 6.389, 6.347], [7.602, 4.289, 5.162], [2.514, 9.981, 5.831], [3.943, 3.288, 6.084], [7.062, 10.355, 12.373], [9.007, 8.393, 5.94], [2.327, 2.832, 14.384], [3.984, 0.674, 7.689], [2.973, 6.073, 6.252], [8.116, 2.613, 7.065], [3.692, 1.853, 5.329], [8.636, 3.056, 12.034], [1.75, 4.608, 9.284], [9.042, 3.619, 7.913], [3.614, 4.779, 5.43], [7.008, 1.477, 5.129], [4.9, 5.013, 13.342], [8.846, 6.849, 5.388], [2.796, 5.294, 11.702], [3.16, 2.107, 13.164], [8.65, 8.45, 7.539], [5.913, 5.393, 8.646], [3.445, 0.347, 9.234], [7.442, 1.504, 10.288], [7.888, 3.006, 10.628], [3.223, 0.733, 12.224], [5.421, 4.852, 10.076], [6.446, 7.989, 13.338], [6.588, 3.983, 10.837], [7.038, 2.917, 5.899], [7.494, 9.517, 9.889], [1.665, 5.462, 7.003], [9.095, 1.517, 14.304], [1.272, 6.456, 23.228], [8.787, 8.278, 14.405], [3.471, 4.64, 19.149], [8.912, 8.197, 21.219], [6.192, 1.202, 21.414], [6.074, 3.409, 15.364], [8.956, 2.945, 23.173], [4.789, 9.904, 19.549], [1.266, 2.956, 23.233], [6.011, 9.97, 17.781], [3.414, 8.229, 19.111], [0.928, 6.432, 17.954], [6.043, 6.502, 17.904], [1.265, 9.958, 23.234], [7.664, 4.696, 22.801], [8.647, 8.187, 19.11], [9.921, 2.422, 16.679], [7.431, 0.997, 17.328], [4.742, 8.204, 17.549], [7.509, 6.496, 19.434], [8.912, 4.694, 21.215], [8.956, 9.942, 23.179], [6.191, 4.701, 21.411], [2.414, 8.207, 22.805], [0.941, 1.204, 21.417], [3.354, 1.186, 19.099], [3.662, 8.213, 21.218], [4.804, 2.982, 19.519], [11.016, 6.081, 15.811], [8.912, 1.193, 21.221], [6.191, 8.205, 21.413], [10.048, 2.804, 19.518], [4.538, 4.763, 15.491], [0.939, 8.206, 21.418], [5.076, 2.952, 21.7], [7.662, 8.197, 22.804], [5.827, 9.819, 15.71], [7.37, 8.078, 17.434], [2.412, 1.206, 22.808], [8.961, 6.441, 23.174], [10.327, 2.951, 21.702], [10.012, 10.073, 19.282], [6.515, 2.95, 23.228], [3.707, 9.958, 23.178], [2.253, 9.897, 19.301], [2.338, 6.485, 19.397], [8.576, 4.73, 19.13], [0.833, 9.787, 17.745], [0.843, 3.107, 17.993], [1.692, 1.2, 17.658], [4.74, 1.105, 17.636], [8.532, 1.186, 19.093], [3.663, 4.704, 21.215], [3.712, 6.456, 23.169], [3.71, 2.96, 23.176], [10.329, 6.45, 21.702], [2.306, 2.942, 19.439], [4.762, 4.745, 17.528], [4.827, 6.432, 19.55], [10.325, 9.953, 21.705], [7.661, 1.196, 22.805], [7.471, 9.93, 19.336], [6.519, 6.45, 23.225], [5.079, 6.453, 21.696], [9.983, 7.999, 17.545], [0.941, 4.701, 21.417], [2.055, 4.702, 17.638], [3.275, 3.164, 15.598], [2.417, 4.704, 22.803], [5.075, 9.954, 21.703], [6.514, 9.95, 23.231], [3.662, 1.21, 21.221], [2.05, 8.187, 17.425], [3.029, 6.116, 15.049], [6.108, 2.841, 17.57], [4.509, 8.151, 14.982], [1.486, 4.214, 14.025], [10.093, 6.545, 19.612], [5.726, 6.438, 15.765], [1.103, 1.754, 14.633], [5.174, 6.178, 11.001], [10.018, 4.854, 17.782], [7.425, 5.021, 17.399], [7.552, 2.94, 19.164], [7.619, 10.236, 14.515], [0.299, 8.53, 12.221], [1.74, 2.879, 11.104], [10.694, 1.884, 12.274], [5.374, 8.872, 11.684], [8.783, 6.55, 16.066], [1.024, 6.823, 13.398], [7.021, 3.986, 13.461]]}, "notes_on_the_results": {"known_limit": "Where our DFT code holds a lanthanide's 4f shell in the core, it uses pslibrary's PAW files with an added f projector. That projector was set by agreement with VASP, so a repeat in VASP isn't wholly independent. "}, "run_times": ["melt and quench of 2 cells with the learned potential PET-MAD, 64 runs (164 atoms): 3,929 to 6,379 s each on 4 vCPUs (AMD EPYC).", "r²SCAN relaxation in our DFT code, 128 runs (164 atoms): 197 to 1,053 s each on 16 vCPUs (AMD EPYC, Intel Xeon).", "HSE06 single point in our DFT code, 4 runs (164 atoms): 778 to 956 s each on 16 vCPUs (AMD EPYC, Intel Xeon)."]}